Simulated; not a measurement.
{"formula": "Co7O2(AsO6)(AsO4)", "space_group": "Imma", "property": "phonon spectrum", "method": {"name": "harmonic phonons by finite displacements in r²SCAN+U", "program": "The DFT code for the forces and phonopy 4.13 for the interpolation, with our own scripts for the force constants and sums", "known_error": "In our tests of r²SCAN on magnetic insulators, mostly with a U, the highest optical frequency at Γ, without any longitudinal shift, was typically 1% from the measured one and at worst 35% (17 crystals), and the entropy, which lacks the spins' part, up to 22% too low (4)."}, "notes": ["The force constants are from frozen waves at 5 distinct wavevectors, on a superlattice that is at least 11 Å across.", "Its magnetic state has less symmetry than its space group, as has any distortion that comes with it, which can split modes, and where it makes two kinds of one named point, the softer is listed.", "The LO–TO splitting is from Born charges and ε∞ found by perturbation theory with PBEsol+U, on the crystal as relaxed in PBEsol+U, with a U of 3.32 eV on Co, so the longitudinal modes and the highest frequency are less sure than the rest.", "The optical frequencies at Γ are without the shift of the longitudinal modes.", "The sums over the modes are given whether or not the crystal survives to each temperature, and leave out anharmonicity, thermal expansion and the spins' part.", "An instability between the calculated wavevectors could be missed, as could a weak one to a uniform strain.", "The Debye temperature is that of a Debye spectrum with the same mean frequency, and can lie far from the usual one, which rests on the sound waves.", "The dispersion's lines are in the reciprocal axes of the conventional cell, and run from Γ up to the wave that doubles the primitive cell. A point with * is interpolated, which is least sure for the lowest branches, and can make a real mode imaginary. At ζ = 0 the longitudinal modes have their shift for that direction. Only the lowest and the highest modes are listed, and … stands for the rest.", "Wavevectors q are in the reciprocal axes of the conventional cell. After ≡ comes the shortest equivalent one.", "The remaining notes are on the crystal's structure and ground state.", "In our tests on oxides, the gap in r²SCAN with a U missed measured ones by 0.5 eV on average, and was about as often too wide as too narrow.", "r²SCAN+U can choose the wrong magnetic order, or give one to a crystal that really has none."], "structure": {"cell": {"a": 5.841, "b": 18.123, "c": 8.5}, "sites": [["Co", "4c", 0.25, 0.25, 0.25], ["Co", "8g", 0.25, 0.0888, 0.25], ["Co", "8h", 0, 0.0718, 0.6284], ["Co", "8h", 0, 0.1643, 0.9784], ["As", "4a", 0, 0, 0], ["As", "4e", 0, 0.25, 0.621], ["O", "8h", 0, 0.0084, 0.2167], ["O", "8h", 0, 0.1692, 0.2189], ["O", "8h", 0, 0.1726, 0.7331], ["O", "8i", 0.2412, 0.25, 0.5085], ["O", "16j", 0.2182, 0.074, 0.9958]], "relaxed_in": "r²SCAN+U (U = 2.3 eV on Co)", "starting_structure": "a calculated one from the Materials Project"}, "values": {"has_imaginary_modes": false, "highest_frequency_cm-1": 831, "optical_frequencies_at_gamma_cm-1": [100, 103, 105, 109, 111, 112, 113, 116, 124, 133, 138, 146, 148, 155, 158, 162, 163, 167, 168, 173, 177, 182, 182, 183, 185, 185, 188, 189, 193, 194, 196, 197, 212, 212, 216, 216, 221, 222, 224, 228, 236, 238, 241, 243, 253, 256, 258, 264, 266, 269, 279, 282, 291, 299, 307, 312, 315, 317, 327, 330, 335, 341, 345, 353, 354, 358, 377, 378, 378, 381, 382, 383, 390, 395, 397, 400, 404, 412, 415, 420, 421, 434, 438, 445, 446, 457, 475, 486, 489, 499, 501, 501, 507, 508, 509, 515, 519, 527, 542, 551, 552, 554, 567, 568, 570, 570, 579, 583, 595, 631, 636, 693, 701, 709, 712, 754, 760, 782, 782, 784, 790, 791, 811], "highest_longitudinal_frequency_at_gamma_cm-1": 828, "frequencies_at_zone_boundary_cm-1": {"q = (0, 0, 1) ≡ (0, 1, 0)": [52, 54, 55, 70, 103, 105, 116, 116, 117, 117, 122, 124, 125, 129, 146, 149, 150, 151, 157, 163, 169, 173, 174, 175, 176, 178, 179, 185, 187, 189, 194, 195, 196, 196, 202, 206, 206, 211, 211, 214, 214, 219, 224, 230, 235, 235, 253, 261, 265, 271, 274, 276, 278, 287, 287, 289, 292, 296, 305, 311, 313, 333, 335, 339, 343, 349, 354, 356, 358, 364, 371, 374, 377, 384, 389, 396, 397, 399, 403, 408, 410, 411, 416, 441, 444, 445, 456, 458, 464, 474, 478, 498, 500, 503, 505, 510, 515, 518, 523, 524, 527, 545, 548, 554, 558, 567, 568, 570, 570, 582, 588, 595, 638, 667, 693, 699, 709, 713, 754, 760, 782, 783, 784, 790, 791, 831], "q = (0, 1/2, 1/2)": [65, 72, 73, 74, 90, 103, 104, 111, 112, 117, 119, 121, 128, 138, 138, 146, 147, 148, 153, 160, 166, 168, 168, 174, 179, 182, 184, 185, 187, 191, 193, 193, 195, 198, 203, 207, 207, 212, 217, 219, 222, 224, 228, 231, 240, 246, 252, 253, 255, 265, 266, 269, 271, 285, 288, 291, 301, 308, 319, 319, 321, 330, 338, 339, 342, 343, 348, 357, 360, 367, 370, 372, 377, 381, 384, 386, 397, 398, 406, 406, 414, 414, 425, 430, 434, 448, 452, 462, 467, 469, 482, 494, 506, 506, 507, 508, 513, 514, 515, 523, 527, 540, 550, 556, 561, 561, 569, 570, 570, 570, 606, 607, 638, 647, 696, 698, 711, 712, 756, 758, 777, 783, 784, 790, 809, 820], "q = (1/2, 0, 1/2)": [85, 88, 99, 106, 116, 116, 121, 121, 122, 130, 131, 136, 139, 144, 144, 147, 154, 156, 161, 162, 167, 169, 172, 174, 178, 178, 181, 186, 187, 190, 191, 206, 211, 212, 212, 213, 213, 217, 218, 228, 229, 232, 237, 242, 243, 250, 251, 252, 258, 261, 264, 267, 276, 278, 278, 283, 284, 284, 304, 320, 331, 337, 340, 344, 352, 353, 364, 365, 366, 367, 374, 381, 384, 387, 390, 392, 398, 399, 402, 402, 404, 414, 419, 420, 426, 445, 452, 457, 468, 473, 481, 484, 497, 501, 504, 510, 518, 520, 520, 521, 522, 530, 536, 545, 556, 560, 576, 577, 585, 585, 613, 618, 644, 651, 691, 692, 713, 713, 758, 759, 785, 785, 795, 797, 804, 807], "q = (1/2, 1/2, 0)": [92, 92, 99, 99, 116, 116, 118, 118, 129, 129, 141, 141, 146, 146, 155, 155, 158, 158, 160, 160, 164, 164, 168, 168, 182, 182, 183, 183, 187, 187, 194, 194, 198, 198, 203, 203, 216, 216, 221, 221, 236, 236, 243, 243, 246, 246, 258, 258, 260, 260, 264, 264, 272, 272, 282, 282, 287, 287, 314, 314, 336, 336, 345, 345, 347, 347, 366, 366, 370, 370, 376, 376, 382, 382, 392, 392, 397, 397, 402, 402, 411, 411, 430, 430, 436, 436, 453, 453, 471, 471, 481, 481, 500, 500, 504, 504, 510, 510, 519, 519, 530, 530, 545, 545, 559, 559, 577, 577, 583, 583, 618, 618, 646, 646, 690, 690, 713, 713, 761, 761, 786, 786, 796, 796, 804, 804]}, "dispersion_cm-1": {"(ζ, 0, 0)": {"ζ = 0": [0, 0, 0, 100, 104, 105, 109, 111, 112, 113, 116, 125, 134, 138, 146, 148, 155, "…", 784, 785, 790, 791, 811], "ζ = 1/2*": [82, 98, 104, 106, 106, 110, 119, 121, 128, 134, 139, 142, 144, 147, 154, "…", 786, 795, 799, 802, 805], "ζ = 1": [52, 54, 55, 70, 103, 105, 116, 116, 117, 117, 122, 124, 125, 129, 147, "…", 783, 784, 790, 791, 831]}, "(0, ζ, 0)": {"ζ = 0": [0, 0, 0, 100, 103, 105, 109, 111, 112, 113, 116, 125, 133, 138, 146, 148, 155, "…", 782, 784, 790, 791, 828], "ζ = 1/2*": [26, 30, 65, 80, 92, 104, 105, 114, 115, 116, 120, 121, 135, 142, 144, "…", 782, 784, 790, 791, 830], "ζ = 1": [52, 54, 55, 70, 103, 105, 116, 116, 117, 117, 122, 124, 125, 129, 147, "…", 783, 784, 790, 791, 831]}, "(0, 0, ζ)": {"ζ = 0": [0, 0, 0, 100, 103, 105, 109, 111, 112, 113, 116, 125, 133, 138, 146, 148, 155, "…", 783, 784, 790, 811, 811], "ζ = 1/2*": [65, 67, 79, 82, 86, 92, 111, 113, 115, 116, 117, 117, 129, 131, 140, "…", 783, 784, 790, 815, 815], "ζ = 1": [52, 54, 55, 70, 103, 105, 116, 116, 117, 117, 122, 124, 125, 129, 147, "…", 783, 784, 790, 791, 831]}}, "density_of_states": {"bin_width_cm-1": 50, "percent_of_modes": [0, 3, 10, 14, 10, 9, 7, 10, 7, 5, 8, 6, 3, 2, 2, 5, 1]}, "mean_frequency_cm-1": 362, "mean_frequency_by_element_cm-1": {"Co": 208, "As": 318, "O": 459}, "debye_temperature_of_the_mean_frequency_K": 695, "widest_gap_cm-1": 40, "branch_groups": [{"branches": 114, "range_cm-1": [0, 667], "kinetic_energy_percent": {"O": 54, "Co": 37}}, {"branches": 2, "range_cm-1": [689, 702], "kinetic_energy_percent": {"O": 97}}, {"branches": 2, "range_cm-1": [709, 714], "kinetic_energy_percent": {"O": 97}}, {"branches": 8, "range_cm-1": [754, 831], "kinetic_energy_percent": {"O": 85, "As": 14}}], "zero_point_energy_meV_per_atom": 67.4, "vibrational_free_energy_meV_per_atom": {"50 K": 67, "100 K": 66, "200 K": 58, "298 K": 43, "600 K": -41, "1000 K": -207}, "vibrational_entropy_J_per_K_mol_atoms": {"50 K": 0.8, "100 K": 4.0, "200 K": 11.7, "298 K": 18.5, "600 K": 33.5, "1000 K": 45.6}, "isochoric_heat_capacity_J_per_K_mol_atoms": {"50 K": 2.2, "100 K": 7.4, "200 K": 15.0, "298 K": 19.0, "600 K": 23.1, "1000 K": 24.2}, "isochoric_specific_heat_at_298_K_J_per_g_K": 0.53, "mean_on_site_force_constant_N_per_m": {"Co": 181, "As": 632, "O": 228}, "rms_displacement_along_one_axis_at_298_K_Å": {"Co": 0.073, "As": 0.06, "O": 0.077}, "rms_displacement_along_one_axis_at_0_K_Å": {"Co": 0.041, "As": 0.033, "O": 0.054}, "rms_displacement_by_axis_at_298_K_Å": {"Co": {"a": 0.074, "b": 0.069, "c": 0.075}, "As": {"a": 0.059, "b": 0.06, "c": 0.06}, "O": {"a": 0.078, "b": 0.074, "c": 0.078}}}, "ground_state": {"method": "r²SCAN+U", "program": "dft", "energy_above_hull_meV_per_atom": 0, "magnetic_order": "antiferromagnetic"}, "notes_on_the_results": {"notes": ["The zone's boundary is listed only where a wave doubles the cell. The softest mode there has 53% of its kinetic energy on Co, 27% on O and 20% on As, and moves the atoms mostly along a.", "The forces are those of its calculated antiferromagnetic order at 0 K."]}, "run_times": {"this_property": ["r²SCAN+U single point, 296 runs (spin-polarised): from 98 s (42 atoms, 72 k-points) to 25 min (84 atoms, 36 k-points) on 16 vCPUs, summing to 39 h.", "PBEsol+U single point, 3 runs (42 atoms, spin-polarised): from 24 s (24 k-points) to 1.8 min (96 k-points) on 16 vCPUs (Intel Xeon), summing to 3.0 min.", "PBEsol+U search for the lowest filling of the orbitals (42 atoms, 9 k-points, spin-polarised, light settings): 3.4 min on 16 vCPUs (Intel Xeon).", "PBEsol+U relaxation (42 atoms, 24 k-points, spin-polarised, 6 steps): 31 s on 16 vCPUs (AMD EPYC).", "PBEsol+U single point with band energies, 2 runs (42 atoms, 96 k-points, spin-polarised): 79 s (bands at 80 k-points) and 89 s (bands at 16 k-points) on 16 vCPUs.", "PBEsol+U DFPT permittivity and Born charges with their ground state (42 atoms, 48 k-points, 48-point k-mesh for the field's response in a reduced basis, spin-polarised): 25 min on 32 vCPUs (Intel Xeon).", "phonopy, phonon spectrum and thermal properties from given force constants (42 atoms): 38 s on 4 vCPUs (AMD EPYC).", "phonopy, phonon density of states from given force constants (42 atoms): 17 s on 4 vCPUs (AMD EPYC).", "phonopy, phonon dispersion from given force constants (42 atoms): 7 s on 4 vCPUs (AMD EPYC).", "Together these used 640 vCPU-hours."]}}